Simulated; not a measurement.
{"step": "SiFI3* → SiFI2* + I*", "face": "tetragonal MoSi₂(112)", "about": "Part of a network of reactions for the thermal atomic layer deposition of MoSi2 on itself. The slab was cut from the crystal at rev-vdW-DF2's lattice (a = 3.215, c = 7.867 Å), and is 8.3 Å thick, with its lowest 57% of atoms held and Si outermost. In rev-vdW-DF2 it had the lowest surface energy of 19 endings of 9 low-index faces that aren't polar, each in its smallest cell, at chemical potentials midway between those of the film's equilibria with its two neighbouring solids. In rev-vdW-DF2's tests of this slab with Cl, CO and an adatom, a finer k-mesh than the energies' moved an energy of adsorption by up to 0.02 eV (1.8%), a wider cell (where the site was the same) by 0.03 eV (2.3%), and more held layers by 0.09 eV (7.4%), where the percentages are of those energies' mean size. Its outer atoms shift off their symmetric places, in patterns that lie within 0.02 eV a cell of one another. The film is taken to be this form of the crystal, though it may grow in another, or be amorphous.", "method": "Plane-wave PAW DFT in our DFT code. rev-vdW-DF2 made the structures and vibrations, from starts that learned potentials proposed, and r²SCAN+rVV10, optB88-vdW and RPBE are single points on those structures. optB88-vdW is close kin to rev-vdW-DF2, so their agreement shows little, and RPBE has no dispersion, so it binds large fragments too weakly. A star marks what is adsorbed. Each fragment is alone in its cell on a clean face, where a film that grows is crowded and rough. Energies are electronic, with no zero-point energy unless they say so. The slab is Mo24Si60, with its lowest 48 atoms held, in a cell of 1.24 nm² by 27.5 Å, with a dipole correction. Its k-mesh is 2×2 shifted for structures and 3×3 for energies, which are extrapolated from a Gaussian smearing of 0.2 eV. Each energy had a search for lower electronic states. rev-vdW-DF2's also tested for a magnet, and the other methods have spin only where it found one. Wavenumbers are with the slab held still, so by the reduced mass the stretch of a bond to one of its atoms is too low, by up to about half where that atom is much the lighter. Reactants and products are each at their lowest found, and apart, from runs that aren't among those timed here. For a metal complex that any cycle doses, a whole silane, H2, O2, O3 and N2O, that is only among the forms in which it lands from the gas. Free molecules and solids were relaxed in rev-vdW-DF2 too, in cells and meshes of their own, and each method has one cutoff for them and the slab. Atoms count as bonded within 1.22 times the sum of their covalent radii plus 0.1 Å, and hollows of different stacking aren't told apart.", "search": "The learned potential PET-MAD began 18 scans and 40 guesses with the bonds half made, and refined the lowest, which it also tried at 24 other places. Another learned potential climbed from 32 copies of the lowest tops. DFT tried 3 of the lowest paths, and a lower one may exist. Moves between sites and conformers are taken to be faster than the step. One calculator jumped between all these structures, which is the likely cause of any warning on its trajectory's energy.", "known_errors": ["Against 15 barriers of small molecules on Ru, Rh, Ir and NiAl, derived from measurements (three are those of functionals that match molecular beams, one of them RPBE), the mean absolute error was 0.41 eV (46% of the mean size) in rev-vdW-DF2, 0.50 (55%) in r²SCAN+rVV10, 0.35 (39%) in optB88-vdW and 0.16 (18%) in RPBE. On average rev-vdW-DF2 put the 7 from the gas 0.56 eV (77%) too low, the 5 splittings on the surface 0.29 eV (31%) too low and the 3 recombinations 0.28 eV (22%) too high. In rev-vdW-DF2, 29 differences between them of over 0.2 eV (0.87 on average) were 58% off, and 86% had the right sign. So rev-vdW-DF2 missed our pass mark (0.2 eV and 25%, with differences under 50% off and 85% right in sign). RPBE met it. Trends between faces are barely tested. No measured case had a halogen, a precursor or a large ligand, or was on Mo or a silicide.", "A random 162 steps were searched again on PET-MAD alone, about three times as hard and from another seed. In rev-vdW-DF2 its top was over 0.1 eV lower (about 14% of a typical barrier) in 24, and that much higher in 11. Only 10 of the lower ones were converged saddles that lead to the products, and those were at most 0.5 eV lower.", "As a test of the program alone, VASP made r²SCAN+rVV10 single points on the same structures for 1099 steps of smaller fragments without spin. Its barriers differed from our DFT code's by a mean 0.004 eV (0.6% of their mean size), and by at most 0.03."], "outcome": "The top is a saddle that was converged on DFT's forces, with a negative curvature along its mode. DFT relaxations from its two sides gave the structures before and after it. Those could stop at 0.05 eV/Å, so either may be a shelf and no true minimum.", "top_above_the_reactants_eV": {"r²SCAN+rVV10": 0.01, "optB88-vdW": 0.03}, "top_above_the_free_molecule_eV": {"r²SCAN+rVV10": -1.74, "optB88-vdW": -1.91, "RPBE": -0.62, "signs": "agree"}, "reaction_energy_eV": {"r²SCAN+rVV10": -0.73, "optB88-vdW": -0.41, "RPBE": -0.53, "signs": "agree"}, "rates": {"about": "By transition-state theory, at kT/h over the highest in free energy of the top and the two sides, with no tunnelling, diffusion or count of equivalent paths. Where two fragments meet, a constant is per site, and is to be multiplied by both coverages. The adsorbate's atoms vibrate harmonically on a rigid slab, with imaginary modes and those under 50 cm⁻¹ raised to that, which understates the entropy of what is loosely bound.", "°C": [200, 300, 400], "forward": {"rev-vdW-DF2_zero_point_change_to_the_top_eV": 0.0, "rev-vdW-DF2_prefactor_over_the_top_at_300_°C_per_s": "1.3e+12", "log10_rate_constant_per_s": {"rev-vdW-DF2": [11.9, 11.9, 12.0], "r²SCAN+rVV10": [12.1, 12.1, 12.1], "optB88-vdW": [11.8, 11.9, 11.9], "RPBE": [12.0, 12.0, 12.0], "range": [0.3, 0.2, 0.2], "range_without_RPBE": [0.3, 0.2, 0.2]}}, "backward": {"rev-vdW-DF2_zero_point_change_to_the_top_eV": -0.02, "rev-vdW-DF2_prefactor_over_the_top_at_300_°C_per_s": "9.9e+12", "log10_rate_constant_per_s": {"rev-vdW-DF2": [7.7, 8.6, 9.3], "r²SCAN+rVV10": [5.3, 6.7, 7.7], "optB88-vdW": [8.5, 9.3, 9.9], "RPBE": [7.4, 8.4, 9.1], "range": [3.2, 2.6, 2.2], "range_without_RPBE": [3.2, 2.6, 2.2]}}}, "in_rev-vdW-DF2": {"apart": {"SiFI3*": "I to 1 Si (×3)", "SiFI2*": "Si to 1 Mo and 2 Si; I to 1 Si (×2)", "I*": "I to 1 Si"}, "along_the_path": {"before": {"eV_against_the_top_on_the_structures_mesh": -0.02, "parting_Si2–I3_Å": 3.03, "bonded": "I to 1 Si (×3)"}, "top": {"eV_against_the_top_on_the_structures_mesh": 0.0, "parting_Si2–I3_Å": 3.69, "bonded": "Si to 1 Si; I to 1 Si (×3)"}, "after": {"eV_against_the_top_on_the_structures_mesh": -0.02, "parting_Si2–I3_Å": 4.07, "bonded": "Si to 1 Si; I to 1 Si (×3)"}}, "at_the_top": {"bonds_to_the_slab_Å": {"Si2–Si(s)": [2.81], "I3–Si(s)": [2.53], "I4–Si(s)": [2.74], "I5–Si(s)": [2.67]}, "own_bonds_Å": {"F1–Si2": 1.62, "Si2–I4": 2.73, "Si2–I5": 2.84}, "bader_charge_e": -0.75, "bader_charges_e": {"F1": -0.87, "Si2": 1.23, "I3": -0.44, "I4": -0.33, "I5": -0.34}, "work_function_eV": {"clean": 4.58, "with_it": 4.81}, "largest_move_of_a_slab_atom_Å": 0.1, "wavenumbers_cm-1": "21i 26 29 31 36 52 64 76 89 122 129 140 214 248 785", "structure_Å": "F1 0.00 0.00 3.67; Si2 -0.36 0.64 2.22; I3 3.29 0.24 2.62; I4 -0.09 3.30 2.76; I5 -3.15 0.39 2.70; Si(s) 0.58 1.02 -0.39; Si(s) 3.23 0.20 0.09; Si(s) -0.03 3.43 0.02; Si(s) -3.25 0.26 0.03"}}, "notes": ["SiFI3* is taken as it lands from the gas, with no full bond from its Si to the slab. A form with one may be much lower, and may be the one in which it lands on another face."], "run_times": ["a search for a fragment's poses with the learned potential PET-MAD (89 atoms): 812 s on 16 vCPUs (AMD EPYC).", "a search for a step's saddles with the learned potential PET-MAD (89 atoms): 999 s on 16 vCPUs (AMD EPYC).", "rev-vdW-DF2 search for a saddle and its ends in our DFT code, with the learned potential PET-MAD choosing the steps, 2 runs (89 atoms): 236 to 437 s each on 16 vCPUs (AMD EPYC).", "rev-vdW-DF2 relaxation of a slab in our DFT code (84 atoms): 23 s on 16 vCPUs (AMD EPYC).", "rev-vdW-DF2 single point on a slab in our DFT code, with a search for lower electronic states, 3 runs (84 to 89 atoms): 18 to 218 s each on 16 vCPUs (AMD EPYC).", "r²SCAN+rVV10 single point on a slab in our DFT code, with a search for lower electronic states, 2 runs (84 to 89 atoms): 123 to 156 s each on 16 vCPUs (AMD EPYC).", "optB88-vdW single point on a slab in our DFT code, with a search for lower electronic states, 2 runs (84 to 89 atoms): 34 to 46 s each on 16 vCPUs (AMD EPYC).", "RPBE single point on a slab in our DFT code, with a search for lower electronic states, 2 runs (84 to 89 atoms): 23 to 40 s each on 16 vCPUs (AMD EPYC).", "searches for saddles and their ends with a learned potential, and not DFT (89 atoms): 30 s on one shared H100.", "rev-vdW-DF2 force constants of an adsorbate by finite differences in our DFT code (89 atoms): 572 s on 16 vCPUs (AMD EPYC)."]}